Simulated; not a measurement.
{"formula": "ZrMnFe", "space_group": "Amm2", "property": "orbital make-up of the electronic states", "method": {"name": "r²SCAN, with Löwdin's projections of the states", "program": "our DFT code", "known_error": "In our tests on 61 crystals, our DFT code and VASP agreed within 0.05 eV on a centre and 1 point on a share nine times in ten, but another choice of orbitals often changes a share by 10 to 60% of itself, and typically moves a centre by 0.1 eV, or by 0.3 for an early metal's d and 0.7 for a metal's p."}, "notes": ["Our DFT code projects the states on free atoms' orbitals, made orthogonal by Löwdin's method, and our own script averages over energy, so counts and shares are approximate.", "A shell's centre is the mean energy of the middle 80% of its filled states, over all its element's atoms, and its marks are the means around their 10% and 90% points. Its count includes its share of the bonds, so a formally empty shell has one too.", "Energies are from the Fermi level, and states are counted down to −12 eV, or −17 for Zr 4d. A shell may have gaps between its marks, so its centre is a mean and needn't be a level. Weight in a distant band can pull a mark far out, and the centre too.", "Densities of states are of both spins, and are converged to about 5%, except beside narrow peaks and in dips. Those at the Fermi level are averaged over about 0.1 eV, so beside a steep edge they take in its tail.", "The rest of the states lies in shells that aren't named, such as most elements' outer s, or in no orbital, as between the atoms. Most metals' empty p shells aren't projected on, so their neighbours' counts and shares take in part of that weight.", "The remaining notes are on the crystal's structure and ground state.", "r²SCAN puts the magnetic metals Cr, Fe and Co too low in energy beside many of their compounds, so one that has been made can seem unstable, most of all where that element is among its competing phases.", "r²SCAN can give a metal moments that are too large, or that the real one lacks, and can choose the wrong order.", "r²SCAN's large moments on Mn made several metals' volumes over 5% too large in our tests."], "caution": "The crystal's structure or ground state is in some doubt; see the notes after the results.", "values": {"filled_shells": {"Zr 4d": {"electrons_per_atom": 3.2, "centre_eV": -2.0, "lower_mark_eV": -4.1, "upper_mark_eV": -0.5}, "Mn 3d": {"electrons_per_atom": 5.7, "centre_eV": -2.58, "lower_mark_eV": -4.0, "upper_mark_eV": -0.8}, "Fe 3d": {"electrons_per_atom": 6.7, "centre_eV": -2.45, "lower_mark_eV": -4.0, "upper_mark_eV": -0.8}}, "states_at_the_fermi_level_per_eV_per_atom": 0.6, "mean_states_per_eV_per_atom_in_ranges_from_the_fermi_level": {"−1.5 to 0 eV": 1.2, "−0.3 to 0 eV": 0.55, "0 to 0.3 eV": 0.73, "0 to 1.5 eV": 1.05}, "shares_at_the_fermi_level_percent": {"Zr 4d": 29, "Mn 3d": 29, "Fe 3d": 25, "the rest": 17}, "states_at_the_fermi_level_per_eV_per_atom_of_its_element": {"Zr 4d": 0.53, "Mn 3d": 0.51, "Fe 3d": 0.44}}, "structure": {"cell": {"a": 8.276, "b": 5.062, "c": 8.956}, "sites": [["Zr", "4c", 0.1929, 0, 0], ["Zr", "4c", 0.3164, 0, 0.3341], ["Mn", "2a", 0, 0, 0.4936], ["Mn", "2b", 0.5, 0, 0.8351], ["Mn", "4d", 0, 0.2485, 0.2452], ["Fe", "4c", 0.254, 0, 0.665], ["Fe", "4e", 0.5, 0.249, 0.5851]], "relaxed_in": "r²SCAN", "starting_structure": "a calculated one from the Materials Project"}, "ground_state": {"method": "r²SCAN", "program": "our DFT code", "energy_above_hull_meV_per_atom": 43, "magnetic_order": "ferrimagnetic"}, "notes_on_the_results": {"notes": ["Within 1.5 eV of the Fermi level the density of states, per eV and atom and averaged over about 0.1 eV, is highest (1.61) at −0.95 eV. Within 1.5 eV of the Fermi level it is lowest (0.52) at −0.10 eV.", "The remaining notes are on the crystal's structure and ground state.", "In its magnetic order, a distortion strains the crystal by up to 1.0% and shifts atoms by up to 0.05 Å, which is averaged out in the structure that is given."]}, "run_times": {"this_property": ["Our DFT code, r²SCAN single point with density of states (12 atoms, 320 k-points, 1,800-point k-mesh for the density of states, spin-polarised): 4.4 min on 16 vCPUs (AMD EPYC)."]}}